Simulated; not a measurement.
{"film": "amorphous LaAlO₃", "guest": "In", "method": "Plane-wave PAW DFT in our DFT code, at Γ, in fixed periodic cells with one added atom of the guest. Many starts were proposed by a learned potential, and r²SCAN found every structure here, with a cutoff of 330 eV, coarse grids and a held total spin. Energies are single points at those structures, with a free spin and the program's search for lower electronic states, in r²SCAN, r²SCAN+rVV10 and PBEsol at 570 eV, and in HSE06 and DD-PBE0 at 510 eV. (The cutoffs are smooth, and the program's warnings quote their upper ends, 10% higher.) Another method may prefer another site, spin or path than r²SCAN's. DD-PBE0 is PBE0 with 1/ε∞ of exact exchange, here 0.29. A full shell with a wide gap was tested for a magnetic state only in r²SCAN. There is no spin–orbit coupling, and no thermal or zero-point term. A cell's highest filled and lowest empty Kohn–Sham levels are given where they lie at the guest, shifted for its images, which can put them outside the gap.", "cells": "The film is modelled by 6 periodic cells, with no surface, which were chosen from 8 for a low energy and a wide gap. First the learned potential PET-MAD-S 1.6 quenched them from the melt at a median rate of about 60 K/ps, with springs to keep hot anions from pairing. r²SCAN, in an earlier build of our DFT code, then aged each by keeping whichever of over 100 local disturbances lowered it, and r²SCAN+rVV10 relaxed it to zero stress. This record uses 2 of them.", "check_against_measurements": "We found no measured energy of solution or charge level to check these against. Ten ions' bonds in silica, two silicate glasses and As₂Se₃ were a mean of 3.7% from those in X-ray absorption, and mostly too long, which missed our mark of 3%. The measured ions have compensating charges nearby, which these lack, and six are in a glass of another composition.", "known_errors": "Cells scatter by a median 0.14 eV, and in 10 trials another seed's first search moved the stablest energy by a mean of 0.15 eV (each about 6% of a typical one), and at worst by 0.65 eV. In cells four times as large, 9 energies at charge +1 moved by a mean of 0.02 eV (about 1%), 16 at +2 by 0.10 eV (2%), and 10 at higher charges by 0.25 eV (5%), and at worst by 0.53 eV. About a tenth of charged sites have a potential that is centred away from the guest, and can be further off. VASP's r²SCAN, at the same structures, differed from 21 energies of solution by a mean of 0.04 eV (1.5%). A search twice as hard found a site over 0.1 eV lower for 16 of 81 charges, and ended that much higher for 3. Real films have rarer and deeper sites, and other defects, than a few small cells do, and their density may differ.", "film_alone": {"atoms_in_a_cell": {"Al": 21, "La": 21, "O": 63}, "density_g_per_cm3": 4.99, "r²SCAN_permittivity_at_Γ_as_a_median_of_three_cells": {"static": 16.14, "optical": 3.48}, "gap_at_Γ_eV": {"r²SCAN": 4.15, "r²SCAN+rVV10": 4.06, "PBEsol": 3.61, "HSE06": 5.2, "DD-PBE0": 6.3}}, "definitions": "An energy of solution is that of moving one atom from its own crystal (tetragonal In, relaxed in each semilocal method on a dense mesh), or from the vacuum, to the lowest site found in a cell. Any electrons go to or from the middle of that method's gap. A real contact sets another Fermi level, and each eV higher adds the charge × 1 eV, so a negative energy needn't mean that the metal dissolves. A charge is the whole cell's, and needn't be the guest's oxidation state. Its images are corrected by Kumagai and Oba's scheme. Charges from 0 to +3 were tried. A learned potential relaxed over 100 starts in a cell, in its voids and its bonds, and at each charge r²SCAN relaxed the lowest few and some others. In cell 1 r²SCAN also started from low sites found there for Au, Fe and Sn. In cell 2 r²SCAN also started from low sites found there for Ru, Sn and Mg. The guest replaces no atom, so a slow reaction with the film could end lower. A charge has values only if r²SCAN leaves no loose electron, hole or spin in the film in at least half of the cells, though the film's own bonds may take up or give a pair of electrons. A level under 0 or over the gap lies in a band. Two of the film's atoms count as bonded up to 0.33 Å over their covalent radii's sum, unless both are Si, Ge, B or P and they share two or more N, O or C neighbours. A bond is listed as broken or made only if their distance also changes by over 0.5 Å, and a metal's contacts with metals, Si or Ge aren't listed.", "stablest_charge_at_mid-gap": {"r²SCAN": "+3", "r²SCAN+rVV10": "+3", "PBEsol": "+3", "HSE06": "+3", "DD-PBE0": "+3"}, "references'_moments_μB": {"the_free_atom": 1.0}, "mean_charge_levels_over_the_valence_edge_eV": {"r²SCAN": {"+3/+1": 2.17}, "r²SCAN+rVV10": {"+3/+1": 2.16}, "PBEsol": {"+3/+1": 1.86}, "HSE06": {"+3/+1": 2.9}, "DD-PBE0": {"+3/+1": 3.54}}, "methods_agree_on": {"the_stablest_charge": true, "the_sign_from_its_crystal": true, "the_sign_from_the_free_atom": true}, "by_charge": {"+2": {"mean_from_its_crystal_eV": {"r²SCAN": 0.88, "r²SCAN+rVV10": 0.59, "PBEsol": 0.88}, "mean_from_the_free_atom_eV": {"r²SCAN": -1.52, "r²SCAN+rVV10": -2.06, "PBEsol": -1.85, "HSE06": -1.47, "DD-PBE0": -1.68}, "r²SCAN_lowest_sites": {"cell 1": {"from_its_crystal_eV": 0.73, "charge_correction_in_that_eV": 0.24, "film's_bonds_changed": {"broken": {"Al–O": 1, "La–O": 8}, "made": {"La–O": 12}}, "guest's_Bader_charge_e": 1.35, "cell's_moment_μB": 1.0, "guest's_Hirshfeld_moment_μB": 0.39, "highest_filled_level": {"over_the_film's_valence_edge_eV": 1.6, "share_on_the_guest": 0.4}, "lowest_empty_level": {"over_the_film's_valence_edge_eV": 2.8, "share_on_the_guest": 0.37}}, "cell 2": {"charge_correction_in_that_eV": 0.24, "film's_bonds_changed": {"broken": {"Al–O": 3, "La–O": 4}, "made": {"Al–O": 4, "La–O": 6}}, "guest's_Bader_charge_e": 1.36, "cell's_moment_μB": 1.0, "guest's_Hirshfeld_moment_μB": 0.39, "highest_filled_level": {"over_the_film's_valence_edge_eV": 2.03, "share_on_the_guest": 0.39}, "lowest_empty_level": {"over_the_film's_valence_edge_eV": 3.05, "share_on_the_guest": 0.34}, "atoms_within_3.6_Å_of_the_guest_xyz": "O 0.15 -0.55 1.99; O -2.12 0.50 -0.28; O 0.98 1.88 0.60; O 1.97 -0.03 -1.05; Al 2.97 -1.09 -0.14; Al 1.02 -2.05 2.21; O -2.22 -2.16 -1.03; La -1.92 0.10 -2.71; O 2.34 -2.17 1.07; Al -3.24 -0.94 -0.02; Al 0.19 3.39 0.81; La 1.80 2.38 -1.97"}}}, "+3": {"mean_from_its_crystal_eV": {"r²SCAN+rVV10": 0.16}, "mean_from_the_free_atom_eV": {"r²SCAN+rVV10": -2.49, "PBEsol": -2.26, "HSE06": -2.14, "DD-PBE0": -2.44}, "r²SCAN_lowest_sites": {"cell 1": {"from_its_crystal_eV": 0.46, "charge_correction_in_that_eV": 0.66, "film's_bonds_changed": {"broken": {"Al–O": 1, "La–O": 9}, "made": {"La–O": 12}}, "guest's_Bader_charge_e": 1.89, "cell's_moment_μB": 0, "lowest_empty_level": {"over_the_film's_valence_edge_eV": 3.05, "share_on_the_guest": 0.27}}, "cell 2": {"charge_correction_in_that_eV": 0.69, "film's_bonds_changed": {"broken": {"Al–O": 3, "La–O": 5}, "made": {"Al–O": 4, "La–O": 7}}, "neighbours_Å": "O 2.01, O 2.04, O 2.04, O 2.09", "guest's_Bader_charge_e": 1.88, "cell's_moment_μB": 0, "lowest_empty_level": {"over_the_film's_valence_edge_eV": 3.15, "share_on_the_guest": 0.23}}}}}, "charges_with_no_value": {"0": "In r²SCAN an electron lies in the film, away from the guest, in most or all of the cells."}, "run_times": ["the guest's starting places, by geometry alone, 2 runs: 6 s each on 4 vCPUs (AMD EPYC).", "relaxations with a learned potential, and not DFT, 16 runs (106 atoms): 6 to 22 s each on one shared H100.", "relaxations at each charge, in r²SCAN at the searches' cutoff, in our DFT code, 2 runs (106 atoms): 2,236 to 2,495 s each on 8 vCPUs (AMD EPYC 9755).", "relaxations at each charge, in r²SCAN at the searches' cutoff, in our DFT code, 8 runs (106 atoms): 266 to 1,080 s each on 4 vCPUs (AMD EPYC 9755).", "relaxations of the film with the guest taken out, in r²SCAN at the searches' cutoff, in our DFT code, 10 runs (105 atoms): 195 to 946 s each on 4 vCPUs (AMD EPYC 9755, AMD EPYC 9845).", "single points in r²SCAN, with the search for lower states, in our DFT code, 10 runs (105 atoms): 77 to 343 s each on 8 vCPUs (AMD EPYC 9755).", "single points in r²SCAN, then r²SCAN+rVV10, then PBEsol, with the search for lower states, in our DFT code, 10 runs (105 to 106 atoms): 85 to 537 s each on 8 vCPUs (AMD EPYC, AMD EPYC 9755, Intel Xeon).", "single points in HSE06, then DD-PBE0, with the search for lower states, in our DFT code, 2 runs (105 atoms): 16 to 19 s each on one H200.", "single points in HSE06, then DD-PBE0, with the search for lower states, in our DFT code, 8 runs (106 atoms): 18 to 44 s each on one H100.", "the free atom in r²SCAN, in our DFT code (1 atoms): 252 s on 8 vCPUs (AMD EPYC).", "the free atom in r²SCAN+rVV10, in our DFT code (1 atoms): 210 s on 8 vCPUs (AMD EPYC).", "the free atom in PBEsol, in our DFT code (1 atoms): 164 s on 8 vCPUs (AMD EPYC).", "the free atom in HSE06, in our DFT code (1 atoms): 143 s on 8 vCPUs (AMD EPYC).", "the free atom in DD-PBE0, in our DFT code (1 atoms): 202 s on 8 vCPUs (AMD EPYC).", "the guest's own crystal, relaxed in r²SCAN, in our DFT code (1 atoms): 46 s on 8 vCPUs (AMD EPYC).", "the guest's own crystal, relaxed in r²SCAN+rVV10, in our DFT code (1 atoms): 32 s on 8 vCPUs (AMD EPYC).", "the guest's own crystal, relaxed in PBEsol, in our DFT code (1 atoms): 26 s on 8 vCPUs (AMD EPYC)."]}